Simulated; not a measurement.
{"formula": "BaCa4Zn2", "space_group": "Cmmm", "property": "plasma frequency and Fermi velocity", "method": {"name": "r²SCAN", "program": "The DFT code and BoltzTraP2 26.3.1", "known_error": "In our tests on 28 metals, its plasma frequencies missed the measured ones by 13% in the median and were mostly too high, most of all in the magnets Fe and FeSn, at 1.7 and 2.6 times the measured."}, "notes": ["BoltzTraP2 interpolated the bands from 1050 irreducible k-points. The sums over the Fermi surface are at 300 K, without spin–orbit coupling. The plasma frequency is Drude's, unscreened. All electrons are taken to have one mean free path λ, which isn't calculated. Correlations that make electrons heavier are left out."], "values": {"plasma_frequency_eV": 2.65, "rms_fermi_velocity_1e5_m_per_s": 3.22, "resistivity_times_mean_free_path_1e-16_ohm_m2": 24.6, "lowest_plasma_frequency_eV": 2.42, "highest_plasma_frequency_eV": 2.87, "resistivity_times_mean_free_path_along_best_axis_1e-16_ohm_m2": 20.3, "resistivity_times_mean_free_path_along_worst_axis_1e-16_ohm_m2": 29.9}, "structure": {"cell": {"a": 5.281, "b": 17.987, "c": 5.281}, "sites": [["Ba", "2a", 0, 0, 0], ["Ca", "4i", 0, 0.3314, 0], ["Ca", "4j", 0, 0.1676, 0.5], ["Zn", "4j", 0, 0.4324, 0.5]], "relaxed_in": "r²SCAN", "starting_structure": "a calculated one from the Alexandria database"}, "ground_state": {"method": "r²SCAN", "program": "dft", "energy_above_hull_meV_per_atom": 81, "magnetic_order": "none"}, "notes_on_the_results": {"notes": ["The plasma frequency is 2.87 eV along b, 2.65 along c and 2.42 along a, with a root mean square of 2.65. On their own k-mesh, these sums have 0.93 states per eV and atom at the Fermi level.", "The resistivity times λ is 20.3 × 10⁻¹⁶ Ω m² along b, 25.4 along c and 29.9 along a, with a harmonic mean of 24.6."]}, "run_times": {"this_property": ["r²SCAN single point with band energies (7 atoms, 192 k-points, bands at 68 k-points): 23 s on 4 vCPUs (Intel Xeon).", "r²SCAN single point with band energies, 6 runs (7 atoms, 192 k-points): from 7 s to 37 s (both of those: bands at 320 k-points) on 16 vCPUs, summing to 85 s.", "BoltzTraP2, band interpolation and Boltzmann transport, 4 runs (7 atoms, 7 bands): from 4 s (68 irreducible k-points) to 7 s (1,050 irreducible k-points) on 4 vCPUs (Intel Xeon), summing to 19 s.", "Together these used 25 vCPU-minutes."]}}